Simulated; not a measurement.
{"formula": "K2LiMgCl5", "space_group": "Cmc2_1", "property": "refractive index and optical absorption", "method": {"name": "r²SCAN+rVV10 by independent particles, moved to HSE06's gap, without excitons, local fields, phonons or spin–orbit coupling", "program": "dft", "known_error": "In our tests on 54 crystals with direct gaps over 1.2 eV, it missed the refractive index measured below the gap by 3% on average, while Abbe numbers were about a quarter too high, and absorption near the edge was often only half the measured."}, "notes": ["The onsets rest on HSE06's gap, which is too narrow in such halides, and leave out excitons, which lower a real edge and so take back part of that error. In our tests on five, that gap lay from 1.5 eV under the measured edge of absorption to 0.3 above it.", "The remaining notes are on the crystal's structure and ground state.", "The gap of a halide in r²SCAN+rVV10 is typically 25 to 35% too narrow, by our tests."], "structure": {"cell": {"a": 3.904, "b": 17.589, "c": 12.666}, "sites": [["K", "4a", 0, 0.1056, 0], ["K", "4a", 0, 0.1309, 0.3714], ["Li", "4a", 0, 0.4406, 0.2355], ["Mg", "4a", 0, 0.2097, 0.6591], ["Cl", "4a", 0, 0.0684, 0.6354], ["Cl", "4a", 0, 0.2825, 0.0272], ["Cl", "4a", 0, 0.307, 0.2935], ["Cl", "4a", 0, 0.3466, 0.6801], ["Cl", "4a", 0, 0.5005, 0.3927]], "relaxed_in": "r²SCAN+rVV10", "starting_structure": "a calculated one from the Alexandria database"}, "values": {"refractive_index_at_long_wavelengths": 1.63, "electronic_permittivity": 2.65, "refractive_index_at_589_nm": 1.64, "refractive_index_at_589_nm_by_polarisation": {"along a": 1.65, "along b": 1.65, "along c": 1.64}, "birefringence_at_long_wavelengths": 0.007, "birefringence_at_589_nm": 0.008, "abbe_number": 52, "onset_of_direct_absorption_at_1_per_μm_eV": 6.59, "onset_above_band_gap_eV": 0.28, "onset_of_direct_absorption_at_10_per_μm_eV": 7.62, "direct_absorption_at_589_nm_per_μm": 0, "efficiency_of_an_ideal_solar_cell_0.5_μm_thick_by_direct_absorption_percent": 0.0}, "ground_state": {"method": "r²SCAN+rVV10", "program": "dft", "energy_above_hull_meV_per_atom": 20, "magnetic_order": "none"}, "notes_on_the_results": {"notes": ["Every transition is moved up by 0.72 eV, which makes the least direct gap 6.31 eV, as in HSE06. That is also its band gap.", "The transition across r²SCAN+rVV10's least direct gap, at Γ, is weak: its Kane energy 2|p|²/m is 0.45 eV, as a mean over polarisations (1.3 along a, 0.00 along b and 0.00 along c). The first transition at that point whose mean Kane energy is 1 eV or more lies 0.26 eV higher.", "The polarisations' onsets lie close together: their spread, from where one reaches 1 per μm to where all do, is 0.05 eV.", "Up to 13 eV, the mean ε₂, smoothed by 0.1 eV, has peaks of 4.2 at 9.3 eV and 4.6 at 10.5 eV."]}, "run_times": {"this_property": ["HSE06 single point with band energies (18 atoms, 20 k-points, bands at 4 k-points): 23 s on 16 vCPUs (AMD EPYC).", "r²SCAN+rVV10 single point with independent-particle optics (18 atoms, 81 k-points, 153 bands, k·p interpolation between the k-points): 29 s on 16 vCPUs (AMD EPYC).", "r²SCAN+rVV10 single point with independent-particle optics (18 atoms, 81 k-points, 1 k-point for the optics, 51 empty bands): 23 s on 16 vCPUs (Intel Xeon).", "Together these used 20 vCPU-minutes."]}}